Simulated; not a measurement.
{"formula": "Eu5(BO3)3F", "space_group": "Pnma", "property": "orbital make-up of the electronic states", "method": {"name": "r²SCAN, with Löwdin's projections of the states", "program": "our DFT code", "known_error": "In our tests on 61 crystals, our DFT code and VASP agreed within 0.05 eV on a centre and 1 point on a share nine times in ten, but another choice of orbitals often changes a share by 10 to 60% of itself, and typically moves a centre by 0.1 eV, or by 0.3 for an early metal's d and 0.7 for a metal's p."}, "notes": ["Our DFT code projects the states on free atoms' orbitals, made orthogonal by Löwdin's method, and our own script averages over energy, so counts and shares are approximate.", "A shell's centre is the mean energy of the middle 80% of its filled states, over all its element's atoms, and its marks are the means around their 10% and 90% points. Its count includes its share of the bonds, so a formally empty shell has one too.", "What a shell has below the lowest energy that is counted, as in the 2s bands of N, O and F, is left out, so its count can be short.", "Energies are from the valence-band top, and states are counted down to −12 eV. A shell may have gaps between its marks, so its centre is a mean and needn't be a level. Weight in a distant band can pull a mark far out, and the centre too.", "The shares of the highest filled and the lowest empty state are means over any states that are degenerate with them. Those within 0.3 eV can differ, since a flatter band nearby can outweigh that state.", "The d shell of Eu is wide enough to take in part of the neighbours' states, so its weight in the filled states can be too high.", "These states are calculated without spin–orbit coupling, which would split Eu 4f.", "The remaining notes are on the crystal's structure and ground state.", "r²SCAN can make the volume of a compound of divalent Eu 5% too small.", "r²SCAN puts europium's filled 4f states too high, so the real gap may be much wider than r²SCAN's.", "r²SCAN can choose the wrong magnetic order, or give one to a crystal that really has none."], "caution": "Some of these results are doubtful; see the notes after them.", "structure": {"cell": {"a": 7.169, "b": 14.008, "c": 9.789}, "sites": [["Eu", "4c", 0.2153, 0.25, 0.0203], ["Eu", "8d", 0.028, 0.6125, 0.2537], ["Eu", "8d", 0.2526, 0.12, 0.3734], ["B", "4c", 0.2198, 0.25, 0.6113], ["B", "8d", 0.1996, 0.0387, 0.0605], ["O", "4c", 0.0566, 0.25, 0.5381], ["O", "4c", 0.2176, 0.25, 0.7532], ["O", "4c", 0.3881, 0.25, 0.5445], ["O", "8d", 0.094, 0.0919, 0.1509], ["O", "8d", 0.22, 0.0456, 0.6034], ["O", "8d", 0.2208, 0.0677, 0.9261], ["F", "4c", 0.3783, 0.25, 0.2358]], "relaxed_in": "r²SCAN", "starting_structure": "a calculated one from the Materials Project"}, "values": {"filled_shells": {"Eu 5d": {"electrons_per_atom": 0.8, "centre_eV": -6.81, "lower_mark_eV": -9.2, "upper_mark_eV": -3.6}, "Eu 4f": {"electrons_per_atom": 6.9, "centre_eV": -0.25, "lower_mark_eV": -0.4, "upper_mark_eV": -0.1}, "B 2p": {"electrons_per_atom": 1.0, "centre_eV": -8.31, "lower_mark_eV": -8.9, "upper_mark_eV": -7.4}, "O 2p": {"electrons_per_atom": 4.8, "centre_eV": -6.66, "lower_mark_eV": -9.2, "upper_mark_eV": -4.9}, "F 2p": {"electrons_per_atom": 5.5, "centre_eV": -7.5, "lower_mark_eV": -8.0, "upper_mark_eV": -7.0}}, "shares_within_0.3_eV_of_the_valence_band_top_percent": {"Eu 4f": 98, "O 2p": 1, "Eu 5d": 1}, "shares_within_0.3_eV_of_the_conduction_band_bottom_percent": {"Eu 4f": 18, "Eu 5d": 17, "O 2p": 3, "B 2p": 1, "the rest": 61}, "shares_of_the_highest_filled_state_percent": {"Eu 4f": 97, "O 2p": 1, "Eu 5d": 1}, "shares_of_the_lowest_empty_state_percent": {"Eu 4f": 26, "Eu 5d": 13, "O 2p": 1, "the rest": 59}, "other_spins_edge_below_the_valence_band_top_eV": 4.47, "other_spins_edge_above_the_conduction_band_bottom_eV": 0.31, "top_and_bottom_have_opposite_spins": false}, "ground_state": {"method": "r²SCAN", "program": "our DFT code", "energy_above_hull_meV_per_atom": 16, "magnetic_order": "ferromagnetic"}, "notes_on_the_results": {"notes": ["The rest of the states lies in shells that aren't named, such as most elements' outer s, or in no orbital, as between the atoms. At the conduction-band bottom it is so large that the named shells are a poor description. Most metals' empty p shells aren't projected on, so their neighbours' counts and shares take in part of that weight.", "The remaining notes are on the crystal's structure and ground state.", "Going by its formulas, the lowest mixture of competing phases holds more trivalent Eu than the crystal does. r²SCAN binds that ion too weakly, and so puts the crystal too low against that mixture."]}, "run_times": {"this_property": ["Our DFT code, r²SCAN single point with density of states (72 atoms, 36 k-points, 192-point k-mesh for the density of states, spin-polarised): 14 min on 16 vCPUs (AMD EPYC)."]}}